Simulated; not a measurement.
{"formula": "K4Ru(NO2)6", "space_group": "R-3", "property": "Seebeck coefficient against doping and temperature", "of": {"carriers": "electrons"}, "method": {"name": "Boltzmann equation at a constant relaxation time, on HSE06's bands with spin–orbit coupling, as our own script fitted them to its levels and r²SCAN's", "program": "The DFT code and BoltzTraP2 26.3.1", "known_error": "In our only tests with gaps over 1 eV in r²SCAN, on three oxides and TiCoSb, whose gaps reach 2.2 eV, it fell short of all 14 measured coefficients, typically by a third."}, "notes": ["BoltzTraP2 interpolated the bands from 19 k-points that symmetry leaves distinct, and misses further points near the edges by about 3 meV.", "Each mass is that of one parabolic band with as many electrons and the same conductivity or Seebeck coefficient.", "The values without an axis are for grains of all orientations side by side.", "While one sign of carrier conducts, the coefficient depends on how the relaxation time changes with energy, and not on its length. The second set of values has scattering in proportion to the density of states, which in doped crystals missed measurements by more, nearly always falling short, and sometimes had the wrong sign.", "Doping only moves the Fermi level in the static crystal's bands, which is crude at 10²¹ per cm³. Phonon drag and polarons are left out, and whether the crystal can be so doped or so heated isn't calculated.", "The remaining notes are on the crystal's structure and ground state.", "The gap in r²SCAN is typically 20 to 30% too narrow, by our tests."], "caution": "Some of these results are doubtful; see the notes after them.", "values": {"net_doping_per_cm3": [1e+18, 1e+19, 1e+20, 1e+21], "seebeck_coefficient_microvolt_per_K": {"300 K": [-748, -550, -352, -162], "600 K": [-811, -613, -414, -216], "900 K": [-828, -630, -431, -230]}, "seebeck_coefficient_with_scattering_by_density_of_states_microvolt_per_K": {"300 K": [-690, -492, -295, -109], "600 K": [-777, -579, -381, -185], "900 K": [-808, -610, -412, -212]}, "seebeck_coefficient_by_axis_microvolt_per_K": {"a": {"300 K": [-744, -546, -348, -157], "600 K": [-805, -607, -408, -210], "900 K": [-823, -625, -426, -225]}, "c": {"300 K": [-753, -555, -358, -169], "600 K": [-819, -621, -422, -224], "900 K": [-834, -636, -437, -236]}}, "conductivity_over_relaxation_time_1e18_per_ohm_m_s": {"300 K": [0.0029, 0.029, 0.28, 2.3], "600 K": [0.0015, 0.015, 0.15, 1.3], "900 K": [0.001, 0.01, 0.1, 0.94]}, "conductivity_over_relaxation_time_by_axis_1e18_per_ohm_m_s": {"a": {"300 K": [0.0026, 0.026, 0.25, 2.0], "600 K": [0.0013, 0.013, 0.12, 1.1], "900 K": [0.00083, 0.0083, 0.082, 0.76]}, "c": {"300 K": [0.0036, 0.036, 0.35, 2.9], "600 K": [0.0019, 0.019, 0.19, 1.8], "900 K": [0.0014, 0.014, 0.14, 1.3]}}, "fermi_level_above_the_conduction_band_bottom_eV": {"300 K": [-0.18, -0.12, -0.06, 0.01], "600 K": [-0.41, -0.29, -0.17, -0.05], "900 K": [-0.66, -0.48, -0.3, -0.12]}, "conductivity_mass_in_electron_masses": {"300 K": [9.7, 9.7, 10, 12], "600 K": [19, 19, 19, 21], "900 K": [28, 28, 28, 30]}, "seebeck_mass_in_electron_masses": {"300 K": [7.2, 7.2, 7.2, 6.8], "600 K": [5.9, 5.9, 5.8, 5.5], "900 K": [4.5, 4.5, 4.4, 4.1]}, "highest_power_factor_over_relaxation_time_1e10_W_per_m_K2_s": {"300 K": 6.3, "600 K": 6.3, "900 K": 5.0}, "doping_at_that_power_factor_per_cm3": {"300 K": 7e+20, "600 K": 1e+21, "900 K": 1e+21}, "seebeck_coefficient_at_that_power_factor_microvolt_per_K": {"300 K": -186, "600 K": -216, "900 K": -230}, "gap_of_these_bands_eV": 3.95}, "structure": {"cell": {"a": 7.41, "c": 22.289}, "sites": [["K", "6c", 0, 0, 0.1908], ["K", "6c", 0, 0, 0.38], ["Ru", "3a", 0, 0, 0], ["N", "18f", 0.0764, 0.5436, 0.6123], ["O", "18f", 0.0272, 0.7623, 0.7139], ["O", "18f", 0.0218, 0.7501, 0.9028]], "relaxed_in": "r²SCAN", "starting_structure": "a measured one from the Crystallography Open Database"}, "ground_state": {"method": "r²SCAN", "program": "dft", "energy_above_hull_meV_per_atom": 97, "magnetic_order": "none"}, "notes_on_the_results": {"notes": ["The electrons are so heavy that they may hop rather than move in bands, which the calculation assumes.", "The bands are r²SCAN's, corrected by a fit to HSE06's own levels at 22 k-points. Near the edges the fit misses a point that is left out of it by about 2 meV, on average.", "The bands have a gap of 3.95 eV, against a gap of 2.71 eV in r²SCAN with spin–orbit coupling.", "Within 0.3 eV of their bottom, the conduction bands have minima at the zone-boundary point k = (0, 0.5, 1) (3 valleys), at the zone-boundary point k = (0, 0, 1.5) (one valley, 0.08 eV higher) and at the zone-boundary point k = (0, 0, 1.5) (one valley, 0.11 eV higher). Here k is in the reciprocal axes of the conventional cell. Valleys with a barrier of under 15 meV between them count as one.", "The highest power factor is sought among the dopings of 10¹⁷ to 10²¹ per cm³ that give the coefficient the carriers' own sign, and leave the Fermi level within 0.5 eV of the gap. At 600 and 900 K it is still rising at one of those limits."]}, "run_times": {"this_property": ["r²SCAN+SOC single point with band energies, 3 runs (23 atoms, 25 k-points): from 12 s (bands at 4 k-points) to 22 s (bands at 40 k-points) on 16 vCPUs (AMD EPYC), summing to 49 s.", "Gaussian-process model of a hybrid's correction to the bands, 2 runs: 1 s each on 4 vCPUs (AMD EPYC).", "HSE06+SOC single point with band energies, 2 runs (23 atoms, 16 k-points, bands at 9 k-points, light settings): 85 to 94 s each on 32 vCPUs (AMD EPYC).", "BoltzTraP2, band interpolation and Boltzmann transport (23 atoms, 12 bands, 19 irreducible k-points): 5 s on 4 vCPUs (AMD EPYC).", "BoltzTraP2, band interpolation and search for valleys (23 atoms, 12 bands, 19 irreducible k-points): 2 s on 4 vCPUs (AMD EPYC).", "Together these used 1.8 vCPU-hours."]}}